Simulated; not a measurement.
{"formula": "CsCeTe4", "space_group": "P4/nbm", "property": "effective masses", "method": {"name": "r²SCAN+rVV10 without spin–orbit coupling or phonons, as the bare bands' conductivity masses, averaged over each edge's carriers at 300 K", "program": "The DFT code and BoltzTraP2 26.3.1", "known_error": "We have no test on magnets or on f bands, whose masses depend strongly on the functional."}, "notes": ["A carrier's mass is the harmonic mean over directions.", "The distance to the next band is the least at one k-point, among the states within 0.1 eV of the edge.", "A density-of-states mass is that of one band with both spins which would hold as many carriers.", "Spin–orbit coupling on its heavy atoms can change the masses markedly.", "The moments are held in their order, which a real crystal may have lost at 300 K. Another order, even of nearly the same energy, can halve or double a heavy mass.", "Values are capped at 50 mₑ. A heavier mass is only rough, and the interpolation's noise can make it far too light.", "Coordinates of k are in the reciprocal axes of the conventional cell.", "The remaining notes are on the crystal's structure and ground state.", "r²SCAN leaves the 4f electron of trivalent Ce at the Fermi level, which can make an insulator a metal. A partly filled 4f shell has several states in r²SCAN, and a calculation can end in one that is up to 0.1 eV per atom above the lowest.", "Beside the open 4f shell of trivalent Ce, Eu or Yb, the gap in r²SCAN+rVV10 usually opens at the 4f levels, and was 4 to 8 times too narrow in our tests on five oxides.", "r²SCAN+rVV10 can choose the wrong magnetic order, or give one to a crystal that really has none."], "caution": "Some of these results are doubtful; see the notes after them.", "values": {"electron_mass_mₑ": 1.7, "electron_masses_by_direction_mₑ": {"in the ab plane": 1.1, "along c": 29}, "electron_density_of_states_mass_mₑ": 4.8, "effective_density_of_conduction_states_at_300_K_per_cm3": 2.6e+20, "conduction_bottom_at": "near k = (0.44, 0, 0.5)", "distance_to_the_next_conduction_band_of_its_spin_eV": 0.0, "distance_to_the_conduction_bottom_of_the_other_spin_eV": 0.12, "hole_mass_mₑ": 2.1, "hole_masses_by_direction_mₑ": {"in the ab plane": 1.4, "along c": "over 50"}, "hole_density_of_states_mass_mₑ": 2.5, "effective_density_of_valence_states_at_300_K_per_cm3": 9.6e+19, "valence_top_at": "Z", "distance_to_the_next_valence_band_of_its_spin_eV": 0.0, "distance_to_the_valence_top_of_the_other_spin_eV": 0.03}, "structure": {"origin_choice": 2, "cell": {"a": 6.982, "c": 9.48}, "sites": [["Cs", "2a", 0.25, 0.25, 0], ["Ce", "2b", 0.25, 0.25, 0.5], ["Te", "8m", 0.1085, 0.8915, 0.3003]], "relaxed_in": "r²SCAN+rVV10", "starting_structure": "a calculated one from the Open Quantum Materials Database"}, "ground_state": {"method": "r²SCAN+rVV10", "program": "dft", "energy_above_hull_meV_per_atom": 3, "magnetic_order": "ferromagnetic", "kind_of_order_is_decided_in_this_method": false}, "notes_on_the_results": {"notes": ["Holes, whose edge lies at Z: 1.39 mₑ in the ab plane and over 610 along c, with a harmonic mean of 2.08. Their density-of-states mass, that of one band with both spins which would hold as many carriers as all their valleys do, is 2.45 mₑ. At the edge's own wavevector, the next band of its spin lies 0.07 eV lower. Among the states within 0.1 eV of the edge, that vertical distance falls to zero. The other spin's edge lies about 0.03 eV lower.", "HSE06 puts the conduction bottom near k = (0.25, 0.25, 0), so the electrons' masses may differ from these.", "HSE06 puts the valence top at Γ, so the holes' masses may differ from these.", "The conduction band may be cerium's 4f, which r²SCAN misplaces.", "The remaining notes are on the crystal's structure and ground state.", "The magnetic order is undecided, since the states that were compared may fill their orbitals differently."]}, "run_times": {"this_property": ["r²SCAN+rVV10 single point with band energies, 7 runs (12 atoms, 128 k-points, spin-polarised): from 66 s (bands at 20 k-points) to 3.1 min (bands at 247 k-points) on 16 vCPUs, summing to 13 min.", "BoltzTraP2, band interpolation and Boltzmann transport (12 atoms, 16 bands, 608 irreducible k-points): 13 s on 4 vCPUs (AMD EPYC).", "Together these used 3.5 vCPU-hours."]}}